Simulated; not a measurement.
{"formula": "LiVO2", "space_group": "R-3m", "property": "relaxed structure and ground state", "method": {"name": "revPBE", "program": "dft", "in_general": "The crystal is relaxed with density functional theory in a plane-wave PAW code, using revPBE, a GGA functional, with spin. DFT starts from a learned potential's guess (PET-MAD or PET-OMat) where that lies near the starting structure, and from the starting structure too where the guess goes far. A few collinear magnetic orders are tried wherever a moment survives, and the relaxation keeps the starting symmetry unless such an order lowers it. All this is at 0 K, for perfectly ordered crystals, without zero-point energy, spin–orbit coupling, a Hubbard U or long-range dispersion forces.", "caveats": ["The ground state's runs didn't search the filling of the open d or f shell, so a state of lower energy, perhaps with a gap, may have been missed."]}, "caution": "Some of these results are doubtful; see the notes after them.", "values": {"volume_Å3_per_atom": 9.09, "density_g_per_cm3": 4.1, "formation_energy_eV_per_atom": -2.109, "band_gap_eV": 0.0, "magnetic_order": "antiferromagnetic", "net_spin_moment_μB_per_formula_unit": 0.0, "largest_atomic_spin_moment_μB": 1.3}, "structure": {"cell": {"a": 2.895, "c": 15.034}, "sites": [["Li", "3a", 0, 0, 0], ["V", "3b", 0, 0, 0.5], ["O", "6c", 0, 0, 0.2443]], "relaxed_in": "revPBE", "starting_structure": "a calculated one from the Materials Project", "before_relaxation": {"space_group": "R-3m", "cell": {"a": 2.888, "c": 14.577}, "sites": [["Li", "3a", 0, 0, 0], ["V", "3b", 0, 0, 0.5], ["O", "6c", 0, 0, 0.2451]]}}, "notes_on_the_results": {"notes": ["Relaxed LiVO₂: space group R-3m, 4 atoms in the primitive cell, 9.09 Å³ per atom, 4.10 g/cm³", "Neighbours: Li has 6 O at 2.14 Å [LiO₆ octahedron, angles 85 to 95°]. V has 6 O at 2.04 Å [VO₆ octahedron]. O has 3 V at 2.04 Å and 3 Li at 2.14 Å. The shortest Li–Li distance is 2.89 Å, V–V 2.89 Å and Li–V 3.01 Å.", "Formation energy: −2.109 eV per atom, from bcc Li (space group Im-3m), bcc V (space group Im-3m) and O₂ molecules.", "Magnetism: undecided, since the states that were compared may fill their orbitals differently. The results here are for the one that ends lowest, which is antiferromagnetic, with no net moment. Spins are opposed in 2/3 of the V–V pairs at 2.89 Å. The spins form (110) layers 1.4 Å apart, two up and two down. The moments within atomic spheres, whose radii are about 0.4 of each atom's shortest bond and so grow with it, are V ±1.30 μB.", "This is the lowest state found from 14 collinear starts. On the structure relaxed from parallel spins, rougher runs with fewer k-points give the states these energies in meV per V, by the share of V–V pairs that are opposed: this order (2/3 at 2.93 Å, 1/3 at 5.07 Å and 1/3 at 5.26 Å), −64; 2/3 at 2.93 Å, 1/3 at 5.07 Å and 2/3 at 5.26 Å, −64; 2/3 at 2.93 Å, 1/3 at 5.07 Å and half at 5.26 Å, −63; 2/3 at 2.93 Å, 2/3 at 5.07 Å and 2/3 at 5.26 Å, −62; parallel, 0. With each relaxed and with the full k-points, this state lies 99 meV per V below parallel spins. The list leaves out further states, from −60 up.", "This order drops a symmetry axis through the V ions, whose partly filled d level can then take a filling of its orbitals that parallel spins may have missed. So its difference from parallel spins may not be a coupling of the spins and isn't counted as one, and the order is in doubt.", "This order strains the crystal by up to 1.1% and shifts atoms by up to 0.06 Å, which is averaged out in the structure above. Before that averaging, V has 6 O (2 at 2.00, 2 at 2.04 and 2 at 2.08 Å).", "Band gap (revPBE): none, as the valence and conduction bands overlap, by at least 0.05 eV. The density of states at the Fermi level, averaged over about 0.1 eV, is 0.22 per eV per atom."], "on_the_method": {"caveats": ["This order drops a symmetry axis through the V ions, whose partly filled d level can then take a filling of its orbitals that parallel spins may have missed. So its difference from parallel spins may not be a coupling of the spins and isn't counted as one, and the order is in doubt."]}}, "run_times": {"this_calculation": ["revPBE single point, 19 runs: from 3 s (4 atoms, 256 k-points, spin-polarised) to 8 s (16 atoms, 128 k-points, spin-polarised, light settings) on 4 vCPUs (AMD EPYC), summing to 90 s.", "revPBE single point, 5 runs (spin-polarised): from 6 s to 26 s (both of those: 16 atoms, 400 k-points, light settings) on 16 vCPUs, summing to 69 s.", "revPBE relaxation (4 atoms, 1,323 k-points, spin-polarised, 7 steps): 12 s on 4 vCPUs (AMD EPYC).", "revPBE relaxation, 5 runs (spin-polarised): from 7 s (8 atoms, 490 k-points, 6 steps) to 21 s (16 atoms, 280 k-points, 8 steps) on 16 vCPUs, summing to 65 s.", "revPBE single point with band energies, 3 runs (16 atoms, 1,728 k-points, spin-polarised): from 15 s (bands at 11 k-points) to 2.2 min (bands at 449 k-points) on 16 vCPUs, summing to 3.5 min.", "Together these used 98 vCPU-minutes."]}}